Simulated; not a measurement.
{"step": "Al(CH3CH(CH2)CH3)(iPr-amd)* → Al(CH3CH(CH2)CH3)* + iPr-amd*", "abbreviations": {"CH3CH(CH2)CH3": "isobutyl, C4H9", "iPr-amd": "N,N'-diisopropylacetamidinate, C8H17N2"}, "face": "θ-CuAl₂(001)", "about": "Part of a network of reactions for the thermal atomic layer deposition of CuAl2 on itself. The slab was cut from the crystal at rev-vdW-DF2's lattice (a = 6.044, c = 4.870 Å), and is 7.1 Å thick, with its lowest 55% of atoms held and Al outermost. In rev-vdW-DF2 it had the lowest surface energy of 29 endings of 9 low-index faces that aren't polar, each in its smallest cell, at chemical potentials midway between those of the film's equilibria with its two neighbouring solids. In rev-vdW-DF2's tests of this slab with Cl, CO and an adatom, a finer k-mesh than the energies' moved an energy of adsorption by up to 0.07 eV (5.8%), a wider cell (where the site was the same) by 0.02 eV (1.8%), and more held layers by 0.10 eV (8.0%), where the percentages are of those energies' mean size. The film is taken to be this form of the crystal, though it may grow in another, or be amorphous.", "method": "Plane-wave PAW DFT in our DFT code. rev-vdW-DF2 made the structures and vibrations, from starts that learned potentials proposed, and r²SCAN+rVV10, optB88-vdW and RPBE are single points on those structures. optB88-vdW is close kin to rev-vdW-DF2, so their agreement shows little, and RPBE has no dispersion, so it binds large fragments too weakly. A star marks what is adsorbed. Each fragment is alone in its cell on a clean face, where a film that grows is crowded and rough. Energies are electronic, with no zero-point energy unless they say so. The slab is Al80Cu30, with its lowest 60 atoms held, in a cell of 1.83 nm² by 27.5 Å, with a dipole correction. Its k-mesh is 2×2 shifted for structures and 3×3 for energies, which are extrapolated from a Gaussian smearing of 0.2 eV. Each energy had a search for lower electronic states. rev-vdW-DF2's also tested for a magnet, and the other methods have spin only where it found one. Wavenumbers are with the slab held still, so by the reduced mass the stretch of a bond to one of its atoms is too low, by up to about half where that atom is much the lighter. Reactants and products are each at their lowest found, and apart, from runs that aren't among those timed here. Atoms count as bonded within 1.22 times the sum of their covalent radii plus 0.1 Å, and hollows of different stacking aren't told apart.", "search": "The learned potential PET-MAD began 32 scans, and refined the lowest, which it also tried at 24 other places. Another learned potential climbed from 32 copies of the lowest tops. DFT tried 2 of the lowest paths, and a lower one may exist. Moves between sites and conformers are taken to be faster than the step. One calculator jumped between all these structures, which is the likely cause of any warning on its trajectory's energy.", "known_errors": ["Against 15 barriers of small molecules on Ru, Rh, Ir and NiAl, derived from measurements (three are those of functionals that match molecular beams, one of them RPBE), the mean absolute error was 0.41 eV (46% of the mean size) in rev-vdW-DF2, 0.50 (55%) in r²SCAN+rVV10, 0.35 (39%) in optB88-vdW and 0.16 (18%) in RPBE. On average rev-vdW-DF2 put the 7 from the gas 0.56 eV (77%) too low, the 5 splittings on the surface 0.29 eV (31%) too low and the 3 recombinations 0.28 eV (22%) too high. In rev-vdW-DF2, 29 differences between them of over 0.2 eV (0.87 on average) were 58% off, and 86% had the right sign. So rev-vdW-DF2 missed our pass mark (0.2 eV and 25%, with differences under 50% off and 85% right in sign). RPBE met it. Trends between faces are barely tested. No measured case had a halogen, a precursor or a large ligand, or was on Mo or a silicide.", "In all 26 whole reactions that were checked against tabulated enthalpies (of metal halides, carbonyls and RuO₄), all four methods put the way from the gaseous precursor to the film too far uphill, by a mean 1.6 to 1.9 eV a molecule (47% to 57% of the mean size). Their spread doesn't show this error, and how it's shared among the steps is unknown.", "A random 162 steps were searched again on PET-MAD alone, about three times as hard and from another seed. In rev-vdW-DF2 its top was over 0.1 eV lower (about 14% of a typical barrier) in 24, and that much higher in 11. Only 10 of the lower ones were converged saddles that lead to the products, and those were at most 0.5 eV lower.", "As a test of the program alone, VASP made r²SCAN+rVV10 single points on the same structures for 1099 steps of smaller fragments without spin. Its barriers differed from our DFT code's by a mean 0.004 eV (0.6% of their mean size), and by at most 0.03."], "outcome": "The top is a saddle that was converged on DFT's forces, with a negative curvature along its mode. DFT relaxations from its two sides gave the structures before and after it. Those could stop at 0.05 eV/Å, so either may be a shelf and no true minimum. It's the highest point of a path of several stages, not all of which DFT followed.", "top_above_the_reactants_eV": {"r²SCAN+rVV10": 1.04, "optB88-vdW": 1.16, "RPBE": 0.93}, "reaction_energy_eV": {"rev-vdW-DF2": 0.18, "r²SCAN+rVV10": 0.04, "optB88-vdW": 0.32, "RPBE": -0.58, "range": "0.90 eV, 321% of their mean size (0.28 eV without RPBE)", "signs": "differ, but only by RPBE's"}, "rates": {"about": "By transition-state theory, at kT/h over the highest in free energy of the top and the two sides, with no tunnelling, diffusion or count of equivalent paths. Where two fragments meet, a constant is per site, and is to be multiplied by both coverages. The adsorbate's atoms vibrate harmonically on a rigid slab, with imaginary modes and those under 50 cm⁻¹ raised to that, which understates the entropy of what is loosely bound.", "°C": [200, 300, 400], "forward": {"rev-vdW-DF2_zero_point_change_to_the_top_eV": -0.04, "rev-vdW-DF2_prefactor_over_the_top_at_300_°C_per_s": "1.8e+13", "log10_rate_constant_per_s": {"rev-vdW-DF2": [2.0, 4.0, 5.4], "r²SCAN+rVV10": [2.5, 4.4, 5.8], "optB88-vdW": [1.3, 3.4, 4.9], "RPBE": [3.7, 5.4, 6.6], "range": [2.4, 2.0, 1.7], "range_without_RPBE": [1.2, 1.0, 0.9]}}, "backward": {"rev-vdW-DF2_zero_point_change_to_the_top_eV": -0.06, "rev-vdW-DF2_prefactor_over_the_top_at_300_°C_per_s": "9.1e+10", "log10_rate_constant_per_s": {"rev-vdW-DF2": [1.9, 3.5, 4.6], "r²SCAN+rVV10": [1.0, 2.7, 3.9], "optB88-vdW": [2.7, 4.2, 5.2], "RPBE": [-4.4, -1.7, 0.2], "range": [7.1, 5.9, 5.0], "range_without_RPBE": [1.7, 1.5, 1.3]}}}, "in_rev-vdW-DF2": {"apart": {"Al(CH3CH(CH2)CH3)(iPr-amd)*": "Al to 2 Al; C to 1 Al; N to 1 Al (×2)", "Al(CH3CH(CH2)CH3)*": "Al to 4 Al and 1 Cu", "iPr-amd*": "N to 1 Al (×2)"}, "along_the_path": {"before": {"eV_against_the_top_on_the_structures_mesh": -0.5, "parting_Al1–N31_Å": 2.01, "bonded": "Al to 4 Al and 1 Cu; C to 1 Al; N to 2 Al; N to 1 Al"}, "top": {"eV_against_the_top_on_the_structures_mesh": 0.0, "parting_Al1–N31_Å": 3.32, "bonded": "Al to 3 Al and 1 Cu; C to 1 Al; N to 2 Al; N to 1 Al"}, "after": {"eV_against_the_top_on_the_structures_mesh": -0.6, "parting_Al1–N31_Å": 4.53, "bonded": "Al to 3 Al; C to 2 Al; N to 2 Al (×2)"}}, "at_the_top": {"bonds_to_the_slab_Å": {"Al1–Al(s)": [2.55, 2.57, 3.17], "Al1–Cu(s)": [2.57], "C19–Al(s)": [2.06], "N20–Al(s)": [1.98, 2.11], "N31–Al(s)": [1.91]}, "own_bonds_Å": {"Al1–C2": 2.0, "C2–C5": 1.54, "C5–C7": 1.53, "C5–C11": 1.53, "C15–C19": 1.53, "C19–N20": 1.55, "N20–C21": 1.52, "C21–C23": 1.53, "C21–C27": 1.53, "C19–N31": 1.47, "N31–C32": 1.49, "C32–C34": 1.53, "C32–C38": 1.54}, "bader_charge_e": "not given, as its basins were doubtful", "work_function_eV": {"clean": 4.06, "with_it": 3.65}, "d_band_centre_of_the_bonded_atoms_when_clean_eV": -3.81, "largest_move_of_a_slab_atom_Å": 0.61, "wavenumbers_cm-1": "16 28 35 56 69 80 86 105 114 120 141 149 157 187 189 190 209 212 219 230 236 258 266 278 287 303 326 346 359 378 381 393 408 422 433 452 576 594 617 632 697 704 751 800 818 834 883 894 895 903 909 923 926 936 944 989 1007 1032 1061 1064 1088 1095 1112 1120 1130 1142 1146 1154 1181 1290 1291 1296 1304 1324 1335 1342 1343 1346 1357 1361 1362 1362 1384 1415 1417 1419 1426 1427 1433 1435 1441 1445 1446 1448 1449 1454 1457 2855 2859 2906 2911 2915 2918 2919 2919 2925 2947 2965 2968 2970 2971 2980 2981 2987 2988 2992 3000 3001 3008 3014 3020 3027 3050", "structure_Å": "Al1 0.00 0.00 1.53; C2 -0.32 -0.16 3.50; H3 0.23 -1.05 3.85; H4 0.09 0.71 4.04; C5 -1.82 -0.31 3.83; H6 -2.28 -1.04 3.13; C7 -2.01 -0.85 5.25; H8 -1.57 -0.16 5.99; H9 -1.52 -1.83 5.37; H10 -3.08 -0.96 5.50; C11 -2.56 1.02 3.66; H12 -3.64 0.91 3.89; H13 -2.15 1.79 4.34; H14 -2.48 1.41 2.63; C15 5.35 1.19 2.73; H16 5.97 2.05 2.42; H17 5.07 1.36 3.79; H18 5.99 0.30 2.69; C19 4.15 1.04 1.79; N20 3.37 2.38 1.68; C21 2.97 2.93 3.03; H22 3.03 2.09 3.73; C23 1.53 3.43 3.09; H24 1.26 3.70 4.13; H25 0.81 2.67 2.75; H26 1.39 4.34 2.48; C27 3.90 4.04 3.53; H28 3.67 4.29 4.57; H29 3.78 4.96 2.93; H30 4.96 3.75 3.48; N31 3.28 -0.12 2.02; C32 3.27 -0.95 3.27; H33 2.42 -1.64 3.10; C34 2.97 -0.24 4.59; H35 2.11 0.43 4.51; H36 2.73 -1.00 5.36; H37 3.84 0.33 4.97; C38 4.50 -1.86 3.44; H39 5.38 -1.32 3.81; H40 4.77 -2.35 2.49; H41 4.27 -2.66 4.17; Cu(s) 0.94 0.06 -0.86; Al(s) -1.00 1.81 0.00; Al(s) 2.08 2.00 0.23; Al(s) -0.54 -1.95 -0.02; Al(s) 5.03 0.84 -0.06; Al(s) 4.30 3.75 0.37; Al(s) 2.83 -1.12 0.46"}}, "notes": ["Whatever has over nine atoms other than H is in a wider cell than the rest. Each energy is taken against its own cell's clean slab."], "doubts": ["Some of these results are doubtful; see the notes after them."], "notes_on_the_results": {"doubts": ["On a rigid slab the saddle has no imaginary mode, so its lowest one is left out of the rates."]}, "run_times": ["a search for a fragment's poses with the learned potential PET-MAD (151 atoms): 1,376 s on 16 vCPUs (AMD EPYC).", "a search for a step's saddles with the learned potential PET-MAD (151 atoms): 3,695 s on 16 vCPUs (AMD EPYC).", "rev-vdW-DF2 search for a saddle and its ends in our DFT code, with the learned potential PET-MAD choosing the steps (151 atoms): 3,982 s on 16 vCPUs (Intel Xeon).", "rev-vdW-DF2 relaxation of a slab in our DFT code (110 atoms): 31 s on 16 vCPUs (AMD EPYC).", "rev-vdW-DF2 single point on a slab in our DFT code, with a search for lower electronic states, 3 runs (110 to 151 atoms): 26 to 293 s each on 16 vCPUs (AMD EPYC).", "r²SCAN+rVV10 single point on a slab in our DFT code, with a search for lower electronic states, 2 runs (110 to 151 atoms): 165 to 328 s each on 16 vCPUs (AMD EPYC, Intel Xeon).", "optB88-vdW single point on a slab in our DFT code, with a search for lower electronic states, 2 runs (110 to 151 atoms): 61 to 77 s each on 16 vCPUs (AMD EPYC).", "RPBE single point on a slab in our DFT code, with a search for lower electronic states, 2 runs (110 to 151 atoms): 47 to 74 s each on 16 vCPUs (AMD EPYC).", "searches for saddles and their ends with a learned potential, and not DFT (151 atoms): 34 s on one shared H100.", "rev-vdW-DF2 force constants of an adsorbate by finite differences in our DFT code, 7 runs (151 atoms): 863 to 6,602 s each on 16 vCPUs (AMD EPYC, Intel Xeon)."]}